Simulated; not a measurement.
{"formula": "AgGa2AsSe2", "space_group": "I-4m2", "property": "point defect", "of": {"defect": "Ag on Ga's site"}, "method": {"name": "r²SCAN+rVV10 supercell at one k-point, searched from several starting structures in PBEsol, corrected for its size, and set against HSE06's band edges", "program": "VASP 6.6.1, with our DFT code for the band edges and the permittivity, and pydefect 0.10.1 for the correction", "known_error": "This sort of defect wasn't checked systematically, but donors' levels deeper than 0.1 eV were 0.4 eV from measured ones on average, and anion vacancies' 0.6 eV; formation energies were 0.5 eV off for Schottky and Frenkel pairs, nearly all in halides, and a like calculation of neutral oxygen vacancies was 0.8 eV off."}, "notes": ["The remaining notes are on the crystal's structure and ground state.", "r²SCAN+rVV10 puts Cu's and Ag's filled d levels too high, so such a compound's gap is typically 0.6 to 1.1 eV too narrow, and can close."], "caution": "Some of these results are doubtful; see the notes after them.", "structure": {"cell": {"a": 3.963, "c": 18.236}, "sites": [["Ag", "2a", 0, 0, 0], ["Ga", "4e", 0, 0, 0.3273], ["As", "2c", 0, 0.5, 0.25], ["Se", "4f", 0, 0.5, 0.5946]], "relaxed_in": "r²SCAN+rVV10", "starting_structure": "a calculated one, made by putting other elements into a structure from the Materials Project or the Crystallography Open Database and relaxing it with the learned potential PET-OMat"}, "values": {"host_band_gap_eV": 0.92, "stable_charges": [0, -1, -2], "further_charges_may_be_stable": true, "transition_levels": [{"charges": "0/-1", "above_valence_band_eV": null, "below_conduction_band_eV": null}, {"charges": "-1/-2", "above_valence_band_eV": 0.82, "below_conduction_band_eV": 0.1}], "formation_energy_with_fermi_level_at_valence_band_top_eV": {"0": null, "-1": 1.73, "-2": 2.54}, "formation_energy_with_fermi_level_in_mid_gap_eV": 1.27, "growth_for_these_energies": {"favours_the_defect": "most", "chemical_potentials_from_elements_at_0_K_eV": {"Ag": 0.0, "Ga": -0.88}, "in_equilibrium_with": ["the phases into which the crystal would decompose, in its place", "elemental Ag", "elemental As", "solid GaAs from the Materials Project"]}, "opposite_growth": {"chemical_potentials_from_elements_at_0_K_eV": {"Ag": 0.0, "Ga": -0.77}, "in_equilibrium_with": ["the phases into which the crystal would decompose, in its place", "elemental Ag", "solid AgGaSe₂ from the Materials Project", "solid Ga₂Se₃ from the Materials Project"], "adds_to_formation_energy_eV": 0.12}, "unpaired_electrons": {"0": 0, "-1": 1, "-2": 0}}, "ground_state": {"method": "r²SCAN+rVV10", "program": "our DFT code", "energy_above_hull_meV_per_atom": 24, "magnetic_order": "none"}, "notes_on_the_results": {"notes": ["Charges from 0 to −4 were calculated, in a supercell of 54 atoms whose images lie 11.9 Å apart. There, at one mean-value k-point, away from Γ, VASP relaxed 16 defect structures with PBEsol, and then, with r²SCAN+rVV10, the best at each charge that the defect held. A relaxation stops, often at its first step in the second functional, once it is predicted to gain under 4 meV more in the first or 8 meV in the second, and that gain is counted. One that runs out of steps may have up to 50 meV left. The size correction (after Kumagai and Oba) uses a static permittivity of 9.8 to 11.4 by axis, from our DFT code's perturbation theory with r²SCAN. That functional gives this crystal a direct gap of only 0.40 eV, so the permittivity is a rough one, from a coarse k-mesh that avoids the points of high symmetry.", "Aligned by the mean electrostatic potential, HSE06's valence-band top lies 0.29 eV below r²SCAN+rVV10's, and its conduction-band bottom 0.28 eV above r²SCAN+rVV10's, whose gap is 0.34 eV with the supercell's settings. Unless it is said below, a deep level stays put while those edges move, so its depth changes by that edge's shift.", "It isn't clear whether one of its orbitals shifts with a band edge from r²SCAN to HSE06, which leaves its donor level and its acceptor level unsettled.", "At a charge of −2, it has 2 As at 2.55 Å and 2 Se at 2.57 Å, where Ga had 2 As at 2.43 Å and 2 Se at 2.44 Å, and lies 0.4 Å off the site. At a charge of −1, with one unpaired electron and 56% of the atoms' spin on two As, one Ag and two Se, it has 2 As at 2.52 Å and 2 Se at 2.57 Å, where Ga had 2 As at 2.43 Å and 2 Se at 2.44 Å. At a charge of 0, it has 2 As at 2.51 Å and 2 Se at 2.56 Å, where Ga had 2 As at 2.43 Å and 2 Se at 2.44 Å.", "These energies put the crystal 24 meV per atom above its competing phases of other formulas, which is within the functional's error, so it is taken as level with them, which narrows the chemical potentials' range or fixes them.", "At a charge of 0 the defect can capture an electron from the conduction-band bottom, which frees 0.51 eV. Its luminescence isn't settled, since its level (0/−1) turns on whether one of its orbitals moves with a band edge, which is in doubt, so these numbers are only for information. The atoms then move, by 2.9 amu^½ Å in mass-weighted distance, and give 0.09 eV to phonons, so the emission peaks at 0.42 eV. Of that relaxation, 0.04 eV is the correction for the cell's size, mostly for the ions' polarisation beyond it. The motion and its forces are only those within the cell. They relax too little within the cell for the phonons' energy to be told from noise, but by a classical estimate the band is 0.16 eV wide at half its height at 300 K. As it came, that energy is 20 meV, for a Huang–Rhys factor of 4.4, which is only for information. The two states' parabolas cross 0.51 eV up, which is the classical barrier to capture without light. Any error in HSE06's gap passes into these energies.", "Where Ag has a partly filled d or f shell, its levels are less sure, since r²SCAN misplaces such a shell. No run was made at a positive charge, since the search stops where PBEsol shows no level of the defect's own for more holes, so such a state isn't ruled out. That near the conduction-band bottom, and at so high a charge, (−1/−2) may not lie in the gap at all, given the error of the correction for the cell's size.", "These further numbers aren't settled. At a charge of −1 the search for a trapped hole found one that is bound by 0.89 eV, but only 20% of it lies on its leading atom.", "These numbers aren't settled, and are only for information. With the Fermi level at the valence-band top, the formation energy came out at 1.32 eV at a charge of 0. Counted from the valence-band top, the runs put the level (0/−1) at 0.41 eV.", "The level (−1/−2) lies inside r²SCAN's own conduction band, and would leave the gap if it moved with that edge to HSE06's. Only the nearest neighbours are listed, so longer bonds may be left out."]}, "run_times": {"this_property": ["Our DFT code, r²SCAN single point, 2 runs (6 atoms): 11 s (256 k-points) and 16 s (64 k-points) on 4 vCPUs.", "Our DFT code, r²SCAN single point with band energies, 4 runs (6 atoms): from 9 s (243 k-points, bands at 3 k-points) to 15 s (243 k-points, bands at 87 k-points) on 4 vCPUs, summing to 43 s.", "Our DFT code, HSE06 single point, 2 runs (6 atoms, 147 k-points): 32 to 40 s each on 16 vCPUs (AMD EPYC).", "Our DFT code, r²SCAN DFPT permittivity and Born charges with their ground state (6 atoms, 64 k-points): 4.3 min on 4 vCPUs (AMD EPYC).", "Our DFT code, r²SCAN DFPT Γ-point phonons with their ground state (6 atoms, 64 k-points): 12 min on 4 vCPUs (AMD EPYC).", "pydefect, finite-size charge corrections, 23 runs: 2 to 5 s each on 4 vCPUs (AMD EPYC), summing to 71 s.", "Its runs, timed or not, include those on the perfect crystal, and any on an element, but not those behind its hull of competing phases."]}}